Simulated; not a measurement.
{"title": "Solution and diffusion of H in amorphous WN", "host": "amorphous WN", "guest": "H", "method": "Plane-wave PAW DFT in VASP 6.6.1, as means over periodic cells of 100 to 120 atoms that learned potentials quenched. The learned potential PET-MAD-S 1.6 mapped the guest's sites and hops. r²SCAN chose among them, and relaxed the lowest site and the highest saddle. PBEsol and RPBE are single points on those structures, scaled to their own volumes of the host, and may themselves prefer others. The searches, relaxations and vibrations used 400 eV, the k-point (¼, ¼, ¼), Gaussian smearing of 0.15 eV and, for most elements, cheaper PAW files. The final single points used 500 eV, a shifted 2×2×2 mesh and smearing of 0.1 eV, extrapolated to none, with the files H_GW, N_GW_new, W_sv. Atoms were moved without spin. r²SCAN's final run was repeated from starting moments for the glass alone, and for another structure if that or a rough test of its own gained over 0.01 eV. The lower counts, and the other methods have no spin. r²SCAN favours moments, so a few μB in a cell needn't mean that the real glass is magnetic. The potential's own forces on the glass alone were subtracted from it, and we added weak springs against the glass's rearrangements, which it puts too low. Sites and tops were ranked by DFT's single points, less the potential's estimate of their further relaxation, and it also chose the steps of DFT's relaxations. The highest saddle was converged on DFT's forces, has a negative curvature along its mode, and was relaxed to both sides. The energies of the other sites and tops are r²SCAN's single points at structures that the potential relaxed, and so are too high, and can lie over the converged saddle. The chain's neighbours and jumps are all the potential's, and its sample of places is spread evenly over the potential's ranking.", "lab_check": "This sort of case hasn't been checked against measurements. For H in metallic glasses, the same calculation mostly gave barriers that were too high, by 30 to 80%, and too low a D.", "known_errors": "Six cells with H, O or F were repeated in r²SCAN in four ways: on a 3×3×3 mesh, at 600 eV with more exact PAW files, relaxed on the final settings, and in a second program (our DFT code). The activation energy of diffusion moved by at most 0.08 eV or 6%, and the solution energy by at most 0.03 eV or 14% for H, and 0.11 eV or 3% for O and F. The search can err by more. A harder map, from another seed, changed neither energy in three cells with H. In six with O or F it left the solution energy alone, and changed the activation energy by −7 to +3%, or once by −13% through a fall of the glass's own. In three with Cl it moved the solution energy by −0.9 to +0.2 eV (up to 70%), and the activation energy by −8 to +39%. Relaxing four more sites in DFT gave a lower total energy in 2 of 12 cells with O or F, by 8 and 24% of the activation energy, perhaps through falls of the glass's own. No other guest had these tests. They came before a further search, with the guest in each host atom's place, which a cell names if it had it. Between the cells of one glass, the activation energy of diffusion has a standard deviation of about 15%. The solution energy's is 0.06 eV for H in alloys and 0.2 eV in nitrides and carbides (of a typical 0.4 eV), 0.2 to 0.3 eV for N, O and F (about 10%), 0.3 to 0.4 eV for B, C and Cl (35 to 50%), and 0.2, 0.45 and 0.7 eV for He, S and Ar (about 20%). Br's is 0.7 eV, as large as its typical value. A smaller difference between two hosts may be chance.", "the_host": {"cells": "3 periodic cells with no surface, chosen from four or five for a low energy and no strong Bragg peak, though so small a cell can be partly ordered or demixed. Learned potentials quenched them from the melt (NEP89, under 1 GPa, at about 200 and 500 K/ps; PET-MAD-S 1.6 at about 300 K/ps), with springs to keep hot anions from pairing. The learned PET-MAD-S 1.6 annealed each briefly and kept whichever of 360 or more local disturbances, swaps of unlike atoms among them, lowered it, and r²SCAN relaxed it to about zero stress, in our DFT code, which also gave its density and modulus. Such a glass can still settle further, and a deposited film can be more porous, less pure or crystalline.", "atoms_in_a_cell": {"N": 56, "W": 56}, "density_g_cm3": 14.01, "rough_bulk_modulus_GPa": 280.0}, "definitions": "The guest is one added, neutral atom in a cell of fixed size. No atom is taken out, so a slow reaction with the film could end lower. Its solution energy is that of the lowest site found, over the glass and one atom's share of H₂ gas, in the same method. The activation energy of permeation is that of the highest saddle on the lowest chain of hops found that repeats without end, in whichever direction is easiest, from the same zero, and can be negative. That of diffusion is the difference of the two. Both are for a dilute guest that has found the lowest site, with no pores, surfaces or other guests, and none of the three includes vibrations. A chain restores the glass once in each period, so any easier way that leaves it changed, as by trading places with its atoms, is missed. Sites at which the potential shows that the glass has had a fall of its own aren't used. Where DFT still finds that the glass's moves at the site or the saddle lower it without the guest, that energy counts from the lower glass. The guest's own damage can hide such a fall, and none is taken out of the total energies of the chain and the other places. Vibrations are the guest's own, harmonic, with the host held, and at the saddle the two highest count. All three can be real there, since the unstable mode also moves the host. A zero-point term is to be added to its energy. D can be off by several orders of magnitude, and by most when cold. It's the chain's mean squared jump times the quantum harmonic rate from the lowest site over the highest saddle, with no tunnelling, no other sites filled and no other saddles. Its mean over the cells is geometric. A partial volume comes from the rise in pressure and the host's rough bulk modulus, and so does the estimated change at a relaxed volume, which isn't included in any value. Neighbours are at most 15% farther than the nearest atom, or 28% once each distance is divided by the sum of the two covalent radii. atoms_near gives the x, y and z from the guest, in Å, of the atoms within 3.4 Å. Charges are Bader's.", "means_over_the_cells": {"solution_energy_eV": {"r²SCAN": -0.35, "PBEsol": -0.44, "RPBE": -0.1}, "activation_energy_of_permeation_eV": {"r²SCAN": 1.28, "PBEsol": 0.95, "RPBE": 1.34}, "activation_energy_of_diffusion_eV": {"r²SCAN": 1.64, "PBEsol": 1.39, "RPBE": 1.43}, "zero-point_terms_eV": {"r²SCAN": {"solution_energy": 0.18, "activation_energy_of_permeation": 0.03, "activation_energy_of_diffusion": -0.14}}, "log10_of_D_in_m²_per_s": {"25 °C": {"r²SCAN": -31.9, "PBEsol": -27.8, "RPBE": -28.5, "spread": 4.1}, "100 °C": {"r²SCAN": -26.8, "PBEsol": -23.5, "RPBE": -24.0, "spread": 3.3}, "400 °C": {"r²SCAN": -17.6, "PBEsol": -15.8, "RPBE": -16.1, "spread": 1.8}}, "log10_of_the_ideal_gas's_pressure_in_bar_that_half_fills_the_lowest_site": {"25 °C": {"r²SCAN": -0.7, "PBEsol": -3.5, "RPBE": 8.0, "spread": 11.5}, "100 °C": {"r²SCAN": 0.8, "PBEsol": -1.4, "RPBE": 7.8, "spread": 9.2}, "400 °C": {"r²SCAN": 3.6, "PBEsol": 2.4, "RPBE": 7.5, "spread": 5.1}}}, "methods_agree_on_the_sign_of": {"solution_energy": true, "activation_energy_of_permeation": true}, "methods'_spread_as_a_%_of_the_activation_energy_of_diffusion": 15, "by_cell": {"cell 1": {"search": "On the potential, 450 starts, 100 shakes of the lower sites and 399 rough paths gave sites at 117 places over 1 Å apart, and 81 saddles. No saddles were found to join 1 of the paths that were refined, which count by their highest points. Of its 161 minima, 2 weren't used, as the glass there had made a move that, on the potential, also lowers it without the guest.", "solution_energy_eV": {"r²SCAN": -0.38, "PBEsol": -0.44, "RPBE": -0.05}, "activation_energy_of_permeation_eV": {"r²SCAN": 1.53, "PBEsol": 1.25, "RPBE": 1.58}, "activation_energy_of_diffusion_eV": {"r²SCAN": 1.91, "PBEsol": 1.68, "RPBE": 1.64}, "r²SCAN": {"lowest_site": {"neighbours_Å": "N 1.03", "charge_e": 0.44, "cell's_moment_μB": {"with_the_guest": 0.0, "glass_alone": 0.0}, "wavenumbers_per_cm": "759, 925, 3289", "partial_volume_Å³": -1.1, "estimated_change_at_a_relaxed_volume_eV": 0.01, "host's_largest_move_Å": "N 0.56", "without_the_guest": "the glass relaxes to another state, at -0.09 eV on the searches' settings", "atoms_near": "N 0.94 0.25 0.31; N -1.53 -1.36 -1.22; N -1.81 1.48 -0.87; N 0.05 -2.06 1.43; W 1.46 -0.73 2.00; W 2.41 -0.50 -0.89; N 1.19 0.21 -2.35; N -2.04 -0.54 1.63; N -0.90 1.96 1.68; N 1.11 -2.31 -1.20; W -0.37 1.56 -2.34; W -0.33 2.83 0.06; W -1.80 -2.42 0.68; W -0.04 -1.42 -2.75; W -3.12 0.19 -0.01; N 1.23 2.65 -1.21"}, "highest_saddle": {"neighbours_Å": "W 1.76, W 1.79, W 1.84, N 2.00", "charge_e": -0.42, "cell's_moment_μB": {"with_the_guest": 0.0, "glass_alone": 0.0}, "wavenumbers_per_cm": "692i, 1581, 1994", "partial_volume_Å³": 1.6, "estimated_change_at_a_relaxed_volume_eV": -0.02, "host's_largest_move_Å": "W 0.14", "without_the_guest": "the glass relaxes back", "atoms_near": "W 1.24 -0.94 0.82; W -0.36 -0.76 -1.58; W -0.57 1.75 0.12; N 1.22 1.06 1.18; N -1.86 0.43 -0.89; W -1.90 -0.29 1.26; N 0.63 -2.34 -0.64; W 1.82 0.96 -1.64; W -0.89 -2.59 0.88; W -0.08 1.18 2.74; N -0.83 2.75 -1.80"}, "total_energies_over_the_lowest_site's_on_the_searches'_settings_eV": {"an_even_sample_of_the_places": [["3 W", 1.53], ["3 W", 1.09], ["3 W", 1.15], ["1 N, 3 W", 1.41], ["1 N, 4 W", 1.26], ["2 W", 1.43], ["1 N, 3 W", 1.64], ["1 N, 3 W", 1.74], ["1 N, 3 W", 2.18], ["1 N, 3 W", 2.57]], "one_period_of_the_chain": [{"from": "4 W", "site_eV": 1.39, "jump_Å": 1.3, "through": "1 N, 3 W", "converged_saddle_eV": 2.01}, {"from": "4 W", "site_eV": 1.94, "jump_Å": 2.0, "through": "4 W", "top_eV": 1.94}, {"from": "4 W", "site_eV": 1.2, "jump_Å": 2.3, "through": "1 N, 2 W", "top_eV": 1.9}, {"from": "2 W", "site_eV": 1.32, "jump_Å": 1.7, "through": "1 W", "top_eV": 1.53}, {"from": "1 N, 2 W", "site_eV": 1.24, "jump_Å": 2.0, "through": "1 W", "top_eV": 1.63}, {"from": "1 N, 2 W", "site_eV": 1.27, "jump_Å": 1.1, "through": "1 N, 3 W", "top_eV": 1.42}, {"from": "1 N, 3 W", "site_eV": 1.45, "jump_Å": 2.7, "through": "2 W", "top_eV": 1.66}, {"from": "1 N, 4 W", "site_eV": 1.09, "jump_Å": 1.0, "through": "1 N, 3 W", "top_eV": 1.38}, {"from": "3 W", "site_eV": 1.37, "jump_Å": 1.2, "through": "3 W", "top_eV": 1.42}]}}}, "cell 2": {"search": "On the potential, 450 starts, 100 shakes of the lower sites and 347 rough paths gave sites at 121 places over 1 Å apart, and 44 saddles. Of its 173 minima, 3 weren't used, as the glass there had made a move that, on the potential, also lowers it without the guest.", "solution_energy_eV": {"r²SCAN": -0.31, "PBEsol": -0.45, "RPBE": -0.11}, "activation_energy_of_permeation_eV": {"r²SCAN": 1.02, "PBEsol": 0.61, "RPBE": 1.05}, "activation_energy_of_diffusion_eV": {"r²SCAN": 1.33, "PBEsol": 1.06, "RPBE": 1.16}, "r²SCAN": {"lowest_site": {"neighbours_Å": "N 1.03", "charge_e": 0.46, "cell's_moment_μB": {"with_the_guest": 0.0, "glass_alone": 0.0}, "wavenumbers_per_cm": "800, 995, 3265", "partial_volume_Å³": 0.0, "estimated_change_at_a_relaxed_volume_eV": 0.0, "host's_largest_move_Å": "N 0.31", "without_the_guest": "the glass relaxes back", "atoms_near": "N -1.02 -0.08 -0.01; N 1.97 -1.07 -0.64; N 0.52 -1.84 1.45; N 0.01 -0.28 -2.46; N 1.71 1.83 0.68; W -1.62 -0.84 -1.88; W -1.58 -1.82 1.04; W -1.90 1.88 -0.45; W 0.34 -0.47 2.89; W 2.84 -0.08 0.99; W 1.93 0.08 -2.38; W 0.63 3.01 -0.63; N -1.75 -0.60 2.68; N -0.62 2.49 -2.09; N -1.72 -2.68 -0.90; W 1.63 -2.96 0.11; N -0.39 1.44 3.04"}, "highest_saddle": {"neighbours_Å": "N 1.42, W 1.83, W 2.03", "charge_e": -0.02, "cell's_moment_μB": {"with_the_guest": 0.0, "glass_alone": 0.0}, "wavenumbers_per_cm": "1024i, 649, 1606", "partial_volume_Å³": 0.4, "estimated_change_at_a_relaxed_volume_eV": 0.0, "host's_largest_move_Å": "N 0.50", "without_the_guest": "the glass relaxes back", "atoms_near": "N -0.21 0.25 1.39; W 1.71 0.58 0.28; W 0.61 -0.16 -1.93; N -0.97 -2.08 0.59; N -1.29 -1.09 -1.79; N -1.68 1.84 -0.60; W 0.13 2.47 -1.06; W 0.40 -1.85 1.94; W -2.47 0.80 0.99; N 2.20 -0.94 1.71; W 0.08 2.17 1.99; W -0.15 -2.86 -1.15; W -1.91 0.75 -2.37; W -2.72 -1.69 -0.33; N 2.20 2.41 -0.60; W 2.73 -1.69 -0.89; N -0.04 1.54 -2.99"}, "total_energies_over_the_lowest_site's_on_the_searches'_settings_eV": {"an_even_sample_of_the_places": [["3 W", 0.61], ["1 N", 1.23], ["1 N, 2 W", 0.95], ["2 W", 1.4], ["1 W", 1.27], ["4 W", 1.39], ["1 N, 2 W", 1.28], ["4 W", 1.54], ["1 N, 2 W", 1.6], ["1 N, 2 W", 2.18]], "one_period_of_the_chain": [{"from": "3 W", "site_eV": 0.81, "jump_Å": 1.4, "through": "1 N, 2 W", "converged_saddle_eV": 1.42}, {"from": "1 N, 1 W", "site_eV": 1.02, "jump_Å": 0.9, "through": "1 N, 2 W", "top_eV": 1.32}, {"from": "1 N, 2 W", "site_eV": 0.84, "jump_Å": 1.3, "through": "1 N, 3 W", "top_eV": 1.49}, {"from": "2 N, 3 W", "site_eV": 1.39, "jump_Å": 1.7, "through": "1 N, 3 W", "top_eV": 1.52}, {"from": "3 W", "site_eV": 1.32, "jump_Å": 0.2, "through": "1 N, 3 W", "top_eV": 1.07}, {"from": "1 N, 3 W", "site_eV": 1.05, "jump_Å": 2.3, "through": "1 N, 3 W", "top_eV": 1.15}, {"from": "2 W", "site_eV": 0.36, "jump_Å": 2.9, "through": "1 W", "top_eV": 1.47}, {"from": "3 W", "site_eV": 1.18, "jump_Å": 0.9, "saddle": "none on the potential"}, {"from": "4 W", "site_eV": 1.08, "jump_Å": 1.6, "through": "3 W", "top_eV": 1.44}, {"from": "4 W", "site_eV": 1.1, "jump_Å": 1.9, "through": "2 W", "converged_saddle_eV": 1.09}, {"from": "1 N, 2 W", "site_eV": 0.84, "jump_Å": 1.8, "through": "1 N, 2 W", "top_eV": 1.02}, {"from": "1 N, 2 W", "site_eV": 0.62, "jump_Å": 1.3, "through": "2 W", "top_eV": 0.66}, {"from": "2 W", "site_eV": 0.3, "jump_Å": 2.5, "through": "1 N, 1 W", "top_eV": 1.4}, {"from": "1 N, 1 W", "site_eV": 0.84, "jump_Å": 1.2, "through": "2 N, 5 W", "top_eV": 1.22}, {"from": "1 N", "site_eV": 0.05, "jump_Å": 1.5, "through": "1 N, 2 W", "top_eV": 1.05}, {"from": "2 W", "site_eV": 0.57, "jump_Å": 1.7, "saddle": "none on the potential"}, {"from": "4 W", "site_eV": 0.68, "jump_Å": 1.4, "through": "3 W", "top_eV": 0.88}, {"from": "3 W", "site_eV": 0.72, "jump_Å": 1.9, "through": "3 W", "top_eV": 1.19}, {"from": "4 W", "site_eV": 0.98, "jump_Å": 1.7, "through": "4 W", "top_eV": 1.3}, {"from": "4 W", "site_eV": 0.88, "jump_Å": 0.4, "through": "2 W", "top_eV": 0.86}, {"from": "2 W", "site_eV": 0.85, "jump_Å": 1.3, "through": "1 N, 2 W", "top_eV": 0.84}]}}}, "cell 3": {"search": "On the potential, 450 starts, 100 shakes of the lower sites and 435 rough paths gave sites at 137 places over 1 Å apart, and 61 saddles. No saddles were found to join 1 of the paths that were refined, which count by their highest points.", "solution_energy_eV": {"r²SCAN": -0.38, "PBEsol": -0.43, "RPBE": -0.13}, "activation_energy_of_permeation_eV": {"r²SCAN": 1.29, "PBEsol": 1.01, "RPBE": 1.38}, "activation_energy_of_diffusion_eV": {"r²SCAN": 1.67, "PBEsol": 1.44, "RPBE": 1.51}, "r²SCAN": {"lowest_site": {"neighbours_Å": "N 1.03", "charge_e": 0.43, "cell's_moment_μB": {"with_the_guest": 0.0, "glass_alone": 0.0}, "wavenumbers_per_cm": "915, 1011, 3255", "partial_volume_Å³": 0.9, "estimated_change_at_a_relaxed_volume_eV": -0.01, "host's_largest_move_Å": "N 0.27", "without_the_guest": "the glass relaxes back", "atoms_near": "N -0.34 0.61 0.75; N -0.70 1.14 -1.90; N -0.08 -2.20 0.90; N -2.23 -0.89 -0.70; W 0.77 -0.98 2.20; W -0.52 2.50 -0.42; W -2.45 0.45 0.87; N 2.38 -1.12 -0.77; W -0.90 -2.48 -0.89; W 1.16 1.64 1.96; N -0.45 -1.60 -2.68; W 3.15 -0.19 0.85; N 1.42 2.80 -1.17; W -2.68 0.74 -1.89; N 2.75 1.85 0.60"}, "highest_saddle": {"neighbours_Å": "N 1.27, N 1.33, W 2.01, W 2.25, W 2.52", "charge_e": 0.43, "cell's_moment_μB": {"with_the_guest": 0.0, "glass_alone": 0.0}, "wavenumbers_per_cm": "1208i, 1000, 1388", "partial_volume_Å³": 2.0, "estimated_change_at_a_relaxed_volume_eV": -0.02, "host's_largest_move_Å": "W 0.21", "without_the_guest": "the glass relaxes back", "atoms_near": "N -0.59 -0.48 1.02; N 0.90 0.32 -0.93; W 1.55 -0.90 0.93; W -1.69 1.30 0.72; N -2.20 0.39 -1.03; W -0.67 1.26 -2.08; W 0.54 -1.11 -2.37; N -0.30 2.74 0.67; N 1.56 0.75 2.32; N -0.96 -2.08 -1.79; W -0.10 -0.41 3.04; N 1.01 -2.84 0.84; W -2.35 -1.43 1.62; W 2.23 1.96 -1.58"}, "total_energies_over_the_lowest_site's_on_the_searches'_settings_eV": {"an_even_sample_of_the_places": [["1 N, 2 W", 0.42], ["1 N, 2 W", 0.88], ["3 W", 0.95], ["2 W", 1.31], ["1 N, 3 W", 1.37], ["1 N, 2 W", 1.22], ["1 N, 3 W", 1.41], ["1 N, 4 W", 1.76], ["1 N, 3 W", 2.31], ["1 N, 3 W", 2.34]], "one_period_of_the_chain": [{"from": "1 N, 3 W", "site_eV": 1.2, "jump_Å": 2.3, "through": "2 N, 3 W", "converged_saddle_eV": 1.58}, {"from": "1 N, 2 W", "site_eV": 0.96, "jump_Å": 1.0, "through": "2 N, 6 W", "top_eV": 1.24}, {"from": "1 N, 2 W", "site_eV": 0.62, "jump_Å": 2.4, "through": "1 N, 2 W", "top_eV": 1.59}, {"from": "3 W", "site_eV": 0.29, "jump_Å": 2.3, "through": "3 W", "top_eV": 1.04}, {"from": "4 W", "site_eV": 0.59, "jump_Å": 1.3, "through": "2 W", "top_eV": 0.8}, {"from": "3 W", "site_eV": 0.76, "jump_Å": 1.8, "through": "3 W", "top_eV": 1.53}, {"from": "3 W", "site_eV": 1.24, "jump_Å": 1.2, "through": "1 N, 3 W", "top_eV": 1.32}, {"from": "1 N, 3 W", "site_eV": 0.91, "jump_Å": 1.8, "through": "1 N, 2 W", "top_eV": 1.47}, {"from": "1 N, 3 W", "site_eV": 1.05, "jump_Å": 2.0, "through": "1 N, 2 W", "top_eV": 1.39}, {"from": "3 W", "site_eV": 0.84, "jump_Å": 2.1, "through": "2 W", "top_eV": 1.4}, {"from": "4 W", "site_eV": 1.02, "jump_Å": 2.2, "through": "2 W", "top_eV": 1.28}, {"from": "3 W", "site_eV": 0.98, "jump_Å": 2.4, "through": "1 N, 1 W", "top_eV": 1.62}, {"from": "1 N, 2 W", "site_eV": 1.5, "jump_Å": 0.6, "through": "1 N, 3 W", "top_eV": 1.56}, {"from": "1 N, 2 W", "site_eV": 1.58, "jump_Å": 1.9, "through": "1 N, 2 W", "top_eV": 1.73}, {"from": "1 N, 2 W", "site_eV": 1.27, "jump_Å": 1.2, "through": "1 N, 2 W", "top_eV": 1.14}, {"from": "2 N, 4 W", "site_eV": 1.0, "jump_Å": 2.2, "through": "1 N, 2 W", "top_eV": 1.38}, {"from": "2 N, 2 W", "site_eV": 1.34, "jump_Å": 0.7, "through": "1 N, 2 W", "top_eV": 1.46}]}}}}, "run_times": ["r²SCAN relaxation of the glass alone, in VASP, 3 runs (112 atoms): 416 to 536 s each on 16 vCPUs (AMD EPYC, Intel Xeon).", "a map of the guest's sites and hops on the learned potential PET-MAD-S 1.6, 3 runs (113 atoms): 2,364 to 3,617 s each on 32 vCPUs (Intel Xeon).", "r²SCAN single points, relaxations and vibrations at the guest's sites, in VASP, 3 runs (113 atoms): 1,813 to 4,364 s each on 32 vCPUs (AMD EPYC, Intel Xeon).", "final r²SCAN single point without spin, in VASP, 10 runs (112 to 113 atoms): 862 to 1,559 s each on 32 vCPUs (AMD EPYC, Intel Xeon).", "final r²SCAN single point with spin, in VASP, 3 runs (112 atoms): 1,333 to 1,586 s each on 32 vCPUs (AMD EPYC, Intel Xeon).", "r²SCAN single points with and without spin, in VASP, 7 runs (112 to 113 atoms): 439 to 765 s each on 16 vCPUs (AMD EPYC, Intel Xeon).", "final PBEsol single point without spin, in VASP, 10 runs (112 to 113 atoms): 337 to 572 s each on 32 vCPUs (AMD EPYC, Intel Xeon).", "final RPBE single point without spin, in VASP, 10 runs (112 to 113 atoms): 385 to 549 s each on 32 vCPUs (AMD EPYC, Intel Xeon).", "r²SCAN relaxation of the glass with its guest taken out, in VASP, 6 runs (112 atoms): 399 to 1,113 s each on 16 vCPUs (AMD EPYC, Intel Xeon).", "r²SCAN single points, saddles and vibrations along the guest's chains of hops, in VASP, 3 runs (113 atoms): 2,688 to 8,368 s each on 32 vCPUs (AMD EPYC, Intel Xeon).", "r²SCAN single points of the guest's gas or crystal, in VASP (2 atoms): 302 s on 16 vCPUs (AMD EPYC).", "PBEsol single points of the guest's gas or crystal, in VASP (2 atoms): 202 s on 16 vCPUs (AMD EPYC).", "RPBE single points of the guest's gas or crystal, in VASP (2 atoms): 217 s on 16 vCPUs (AMD EPYC)."]}